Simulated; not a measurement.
{"formula": "Co3Sn2S2", "space_group": "R-3m", "property": "the elastic constants, and the bulk, shear and Young's moduli, in a hybrid", "method": {"name": "small strains in a hybrid, starting from the crystal as relaxed in PBE0", "program": "dft", "run_in": "PBE0", "as_run": ["There are no reliable elastic constants in PBE0. The different strains' stresses disagree too much to give reliable elastic constants."], "in_general": "The crystal is strained slightly along each independent direction, in the hybrid that relaxed it and its own magnetic order. Each cell's atoms are relaxed on a coarse k-mesh, and r²SCAN's change of stress on a fine one corrects for that, except in a magnetic or correlated insulator, or where a strain nearly closes r²SCAN's gap. The moduli are Hill's means at 0 K. The DFT code relaxes the crystal and each strained cell's atoms, and gives the stresses. Our own scripts combine them and fit the constants.", "caveats": ["Those differ slightly, which adds to the error of any difference between the runs, and can by itself fail a check."]}, "caution": "Some of these results are doubtful; see the notes after them.", "values": {"bulk_modulus_in_GPa": null, "shear_modulus_in_GPa": null, "Young's_modulus_in_GPa": null}, "structure": {"cell": {"a": 5.451, "c": 13.305}, "sites": [["Co", "9d", 0.5, 0, 0.5], ["Sn", "3a", 0, 0, 0], ["Sn", "3b", 0, 0, 0.5], ["S", "6c", 0, 0, 0.2839]], "relaxed_in": "PBE0", "starting_structure": "a measured one from the Crystallography Open Database"}, "notes_on_the_results": {"notes": ["There are no reliable elastic constants in PBE0. The different strains' stresses disagree too much to give reliable elastic constants.", "A linear fit to the stresses all the same gives, in GPa, C₁₁ = 249, C₁₂ = 122, C₁₃ = 78.7, C₃₃ = 165, C₄₄ = 54.2, C₁₄ = −14.3 (atoms relaxed under strains of about 2%, x along a and y in the plane of a and b). Hill's mean of those gives a bulk modulus of 131 GPa and a shear modulus of 57.9 GPa. These numbers may be far off, and don't count as results."]}, "run_times": {"this_calculation": ["r²SCAN relaxation in a fixed cell for the elastic constants, 10 runs (7 atoms, 13×13×13 k-mesh, spin-polarised): from 2.0 min (5 steps) to 15 min (4 steps) on 16 vCPUs, summing to 79 min.", "r²SCAN relaxation in a fixed cell for the elastic constants, with its SCF unconverged (7 atoms, 13×13×13 k-mesh, spin-polarised, 2 steps): 20 min on 16 vCPUs (Intel Xeon).", "PBE0 relaxation in a fixed cell for the elastic constants, 5 runs (7 atoms, 5×5×5 k-mesh, spin-polarised): from 98 s (3 steps) to 14 min (4 steps) on 16 vCPUs, summing to 32 min.", "r²SCAN single point for the elastic constants, 13 runs (7 atoms, spin-polarised): from 15 s (5×5×5 k-mesh) to 39 s (6×6×6 k-mesh) on 4 vCPUs (Intel Xeon), summing to 5.9 min.", "r²SCAN single point for the elastic constants, 10 runs (7 atoms, 13×13×13 k-mesh, spin-polarised): 23 s to 5.8 min each on 16 vCPUs, summing to 27 min.", "r²SCAN single point for the elastic constants (7 atoms, 6×6×6 k-mesh, spin-polarised): 70 s on 4 vCPUs (Intel Xeon).", "PBE0 single point for the elastic constants, 4 runs (7 atoms, 6×6×6 k-mesh, spin-polarised): 2.9 to 13 min each on 16 vCPUs, summing to 23 min.", "Together these used 49 vCPU-hours."]}}